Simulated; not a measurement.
{"formula": "Hf6CoAl2", "space_group": "P-62m", "property": "electric field gradients and quadrupole couplings", "method": {"name": "r²SCAN", "program": "dft", "known_error": "In our tests on 74 crystals, 83 quadrupole couplings of various elements lay typically 10% from the measured ones, and within 25% four times in five, though small ones can be far off."}, "notes": ["The gradients are for atoms at rest. Vzz is the tensor's principal value of largest size. A coupling is the size of eQVzz/h, for the isotope's tabulated quadrupole moment Q (Stone, IAEA, INDC(NDS)-0833, 2021). A site's number counts its element's sites in the structure's order.", "Spin–orbit coupling is left out, which can move the gradients at and beside Hf. In our tests it moved some heavy elements' by next to nothing, and Bi's in Bi₂Se₃ by over half."], "caution": "Some of these results are doubtful; see the notes after them.", "structure": {"cell": {"a": 7.827, "c": 3.287}, "sites": [["Hf", "3f", 0.3983, 0, 0], ["Hf", "3g", 0.7505, 0, 0.5], ["Co", "1a", 0, 0, 0], ["Al", "2d", "1/3", "2/3", 0.5]], "relaxed_in": "r²SCAN", "starting_structure": "a calculated one from the Materials Project"}, "values": {"sites": {"Hf1": {"Vzz_1e21_V_per_m2": -21.7, "asymmetry": 0.6, "isotope": "177Hf", "quadrupole_coupling_size_MHz": 1767, "highest_NQR_line_MHz": 365}, "Hf2": {"Vzz_1e21_V_per_m2": 4.02, "asymmetry": 0.63, "isotope": "177Hf", "quadrupole_coupling_size_MHz": 328, "highest_NQR_line_MHz": 67.2}, "Co": {"Vzz_1e21_V_per_m2": 10.0, "asymmetry": 0.0, "isotope": "59Co", "quadrupole_coupling_size_MHz": 102, "highest_NQR_line_MHz": 21.8}, "Al": {"Vzz_1e21_V_per_m2": 2.98, "asymmetry": 0.0, "Vzz_axis": "along c", "isotope": "27Al", "quadrupole_coupling_size_MHz": 10.6, "highest_NQR_line_MHz": 3.17}}}, "ground_state": {"method": "r²SCAN", "program": "dft", "energy_above_hull_meV_per_atom": 0, "magnetic_order": "none"}, "notes_on_the_results": {"notes": ["By Löwdin's projections, Al's p orbital along the axis of Vzz holds 0.72 electrons, and the two across it 0.92 each on average. These counts move charge from anions to cations, so they compare only between sites with like neighbours, and to about 0.03 electron. In our tests such counts followed large changes of a gradient, but not always those of about 10%.", "At Hf1, Hf2 and Co, a coarser mesh of k-points may change the gradient by up to a quarter, or by 0.04 × 10²¹ V/m² where it is small."]}, "run_times": {"this_property": ["r²SCAN single point with electric field gradients (9 atoms, 3,025 k-points): 25 s on 16 vCPUs (AMD EPYC).", "r²SCAN single point with electric field gradients (9 atoms, 1,216 k-points): 2.0 min on 4 vCPUs (Intel Xeon).", "r²SCAN single point (9 atoms, 735 k-points): 1.7 min on 4 vCPUs (Intel Xeon).", "Together these used 22 vCPU-minutes."]}}